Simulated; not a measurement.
{"formula": "CsCeCdSe3", "space_group": "Cmcm", "property": "the gap in a hybrid made for molecules, with unscreened exchange at long range", "method": {"name": "a long-range corrected hybrid, starting from the crystal as relaxed in r²SCAN+rVV10", "program": "dft", "settings": {"hybrid": "LC-wPBE"}, "run_in": "LC-ωPBE", "as_run": ["The DFT code calculated the crystal as relaxed in r²SCAN+rVV10, with no atom moved and in its magnetic order, in LC-ωPBE, which has no exact exchange at short range and 100% at long range, on PBE."], "in_general": "CAM-B3LYP (Yanai et al., 2004) and LC-ωPBE (Vydrov and Scuseria, 2006) lack a crystal's screening. Spin–orbit coupling and zero-point motion are left out. Allowing for those, in our tests CAM-B3LYP's gaps were 1 to 3 eV too wide in semiconductors and main-group oxides, and LC-ωPBE's 4 to 5, reaching 5 and 7 with partly filled d shells. CAM-B3LYP was within about 1 eV in alkali halides and alkaline-earth fluorides. The DFT code gives the levels and the moments. Our own scripts find the band edges, taking levels between the k-mesh's points from a like hybrid of shorter range."}, "notes": ["The DFT code calculated the crystal as relaxed in r²SCAN+rVV10, with no atom moved and in its magnetic order, in LC-ωPBE, which has no exact exchange at short range and 100% at long range, on PBE."], "structure": {"cell": {"a": 4.396, "b": 15.705, "c": 11.422}, "sites": [["Cs", "4c", 0, 0.2573, 0.25], ["Ce", "4a", 0, 0, 0], ["Cd", "4c", 0, 0.5404, 0.25], ["Se", "4c", 0, 0.9396, 0.25], ["Se", "8f", 0, 0.3761, 0.5527]], "relaxed_in": "r²SCAN+rVV10", "starting_structure": "a measured one from the Crystallography Open Database"}, "values": {"band_gap_by_LC-ωPBE_in_eV": 7.78}, "notes_on_the_results": {"notes": ["Band gap (LC-ωPBE): 7.78 eV, direct. That is in the zone of the magnetic cell, which is twice as large as the crystal's primitive cell and folds its bands. r²SCAN+rVV10's own gap is 1.09 eV, and direct.", "Moments in LC-ωPBE: Ce 0.99 (1.02 before) μB, with a net moment of 0.00 μB per formula unit."]}, "run_times": {"this_calculation": ["LC-ωPBE single point (24 atoms, 12 k-points, spin-polarised): 72 min on 32 vCPUs (Intel Xeon).", "The DFT code, double-range-separated hybrid single point with band energies (24 atoms, 12 k-points, bands at 6 k-points, spin-polarised): 13 min on 32 vCPUs (AMD EPYC).", "Together these used 45 vCPU-hours."]}}